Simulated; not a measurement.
{"material": "amorphous Ge₁₈S₈₂", "nominal_atomic_percent": {"Ge": 18.0, "S": 82.0}, "how_its_cells_were_made": "A learned potential (a NEP) cooled 6 melts of about 100 atoms (starting temperature 1200 K) at 0.7 K/ps, under 0.3 GPa, and another, PET-MAD, annealed them. VASP, in r²SCAN+rVV10 without spin, then relaxed each glass's atoms and volume at 0 K. The melts were cooled under a load, which was chosen to bring six trial glasses near their measured densities. So fast a quench leaves more disorder than a real glass has, and the composition may really crystallise or unmix.", "cell": "Number 5 of 6. One cell's values scatter about the glass's.", "atoms_in_the_cell": {"Ge": 18, "S": 82}, "structure": {"method": "A learned potential's quench, last relaxed in r²SCAN+rVV10 by our DFT code.", "cubic_cell_side_angstrom": 14.108, "positions_angstrom": {"Ge": [[13.71, 12.31, 11.33], [8.19, 12.74, 3.67], [12.28, 13.79, 0.02], [10.73, 13.97, 11.11], [6.69, 1.61, 2.95], [5.67, 2.03, 13.95], [9.16, 12.17, 8.66], [6.43, 13.06, 0.82], [6.31, 3.73, 7.38], [12.69, 5.45, 6.46], [7.64, 7.1, 6.2], [13.28, 12.38, 2.83], [2.2, 11.44, 10.64], [6.83, 10.7, 6.23], [4.97, 3.24, 10.54], [3.76, 1.63, 6.05], [1.5, 13.94, 4.57], [0.63, 2.81, 6.11]], "S": [[10.69, 13.25, 5.81], [11.12, 8.67, 12.83], [6.33, 0.09, 13.01], [3.09, 7.94, 13.13], [8.32, 3.95, 6.39], [3.62, 12.74, 11.9], [12.32, 8.56, 7.16], [3.59, 13.65, 5.29], [0.44, 7.69, 1.03], [4.88, 5.23, 6.51], [5.64, 6.99, 7.26], [2.32, 7.33, 11.26], [8.49, 9.15, 6.25], [6.42, 11.5, 4.18], [13.94, 14.04, 12.69], [2.37, 6.88, 0.56], [2.2, 3.93, 12.73], [7.25, 7.85, 2.94], [3.23, 4.46, 9.76], [3.58, 1.89, 0.82], [1.12, 8.06, 4.26], [12.57, 5.81, 8.69], [4.42, 1.12, 9.99], [8.77, 13.87, 10.06], [6.81, 3.97, 9.53], [8.24, 0.78, 4.32], [3.04, 7.5, 4.67], [9.12, 10.18, 9.74], [9.94, 8.69, 0.31], [10.6, 6.22, 2.35], [12.16, 0.18, 3.27], [0.27, 4.65, 12.61], [12.97, 10.75, 4.35], [6.08, 11.05, 10.5], [8.52, 12.64, 1.46], [0.8, 12.81, 9.53], [11.4, 5.06, 0.88], [5.24, 11.16, 0.81], [11.14, 8.17, 1.97], [6.33, 9.95, 13.67], [5.72, 1.59, 7.07], [10.11, 5.48, 13.35], [5.65, 3.79, 12.6], [11.17, 6.57, 12.09], [2.81, 3.75, 0.63], [4.2, 8.8, 3.53], [7.47, 2.56, 1.1], [13.03, 3.13, 12.54], [3.63, 11.32, 7.77], [5.26, 14.08, 2.43], [7.66, 6.22, 4.12], [10.3, 0.23, 13.25], [0.47, 11.15, 5.61], [11.43, 1.74, 10.03], [11.88, 7.34, 5.53], [11.58, 11.88, 10.93], [3.8, 2.95, 4.21], [11.41, 7.53, 8.66], [10.04, 11.78, 4.48], [0.75, 5.03, 6.01], [3.05, 9.91, 9.26], [0.29, 6.78, 2.83], [12.81, 1.18, 1.59], [1.35, 12.81, 2.66], [5.24, 9.84, 11.93], [5.79, 3.38, 4.01], [3.07, 0.55, 11.51], [11.65, 3.64, 5.63], [3.76, 6.43, 10.12], [13.27, 2.38, 10.56], [12.67, 2.3, 6.83], [5.33, 7.65, 2.24], [7.4, 12.55, 7.35], [11.13, 12.3, 7.55], [0.69, 10.48, 11.99], [4.59, 10.14, 6.47], [2.11, 2.0, 7.53], [1.0, 1.98, 4.07], [12.37, 11.73, 0.9], [9.02, 5.68, 7.32], [0.18, 13.09, 6.19], [7.16, 9.71, 9.37]]}}, "density": {"method": "The volume that VASP's r²SCAN+rVV10 gave after the learned potential's quench.", "known_error": "It was about 4% under the measured density in 32 chalcogenide glasses and films.", "g_per_cm3": 2.33}, "thermal_conductivity": {"method": "Calculated by the harmonic theory of Allen and Feldman, in r²SCAN+rVV10 without spin, by our plane-wave PAW DFT code. That relaxed the cell's atoms again at its volume, to 0.003 eV/Å, and found its force constants by perturbation theory, at 300 eV and Γ. They were interpolated to 4×4×4 wavevectors, with the long-ranged forces of the Born charges. A mode's diffusivity sums its couplings to the others by the heat flux, and we gave that sum's delta function a Gaussian's standard deviation of 0.64 meV, which is four spacings of the lower half of the modes. The modes have Bose–Einstein statistics, and the structure is frozen at every temperature. Anharmonicity, the long free paths of sound waves, any electrons' heat and a film's interfaces are left out.", "known_error": "It usually reads low, and it failed its check on changes. For about 35 chalcogenide glasses and films at room temperature, it gave a median of about 0.75 of the measured value, and 0.6 to 1.15 for eight in ten. Most bulk selenides read about 0.7, as did Ge₂Sb₂Te₅, the best-measured film, while one laboratory's films and two Te-rich glasses mostly read high. It followed the changes among bulk Ge–Ga–Se glasses, but among like tellurides it did worse than assuming none. Other temperatures are unchecked, and many such glasses soften or crystallise below 600 K.", "at_300_k_w_per_m_k": 0.176, "along_x_y_and_z_at_300_k_w_per_m_k": [0.166, 0.126, 0.237], "by_temperature_w_per_m_k": {"100 K": 0.147, "150 K": 0.162, "200 K": 0.169, "250 K": 0.174, "300 K": 0.176, "400 K": 0.179, "500 K": 0.181, "600 K": 0.182}}, "dielectric_response": {"method": "Perturbation theory in r²SCAN+rVV10 by our DFT code, on one shifted k-point, with the ions' part from the harmonic modes at Γ. One soft mode can dominate that part in a cell.", "known_error": "These weren't checked against measurements, and defect levels in a quenched cell's gap can inflate them. In 99 chalcogenide cells the electronic constant was a median 6% above that of a method in VASP, and the static one 9%.", "electronic_dielectric_constant": 4.41, "static_dielectric_constant": 5.46, "mean_born_charges_e": {"Ge": 2.44, "S": -0.53}}, "run_times": ["r²SCAN+rVV10 relaxation, perturbation theory with a field and Allen–Feldman sums in our DFT code (100 atoms): 564 s on 16 vCPUs (AMD EPYC)."]}